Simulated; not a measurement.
{"formula": "SrSn5Se6", "space_group": "C2/m", "property": "effective masses", "method": {"name": "r²SCAN+rVV10 without spin–orbit coupling or phonons, as the bare bands' conductivity masses, averaged over each edge's carriers at 300 K", "program": "The DFT code and BoltzTraP2 26.3.1", "known_error": "In our tests against HSE06 with spin–orbit coupling, r²SCAN's mean masses were 8% off for the electrons of 12 semiconductors and 13% off for the holes of nine, which were mostly too light."}, "notes": ["A carrier's mass is the harmonic mean over directions.", "The distance to the next band is the least at one k-point, among the states within 0.1 eV of the edge.", "Spin–orbit coupling on its heavy atoms can change the masses markedly.", "Coordinates of k are in the reciprocal axes of the conventional cell."], "caution": "The crystal's structure or ground state is in some doubt; see the notes after the results.", "values": {"electron_mass_mₑ": 0.15, "electron_masses_by_direction_mₑ": {"along a": 0.11, "normal to the ab plane": 0.17, "along b": 0.21}, "electron_density_of_states_mass_mₑ": 0.15, "effective_density_of_conduction_states_at_300_K_per_cm3": 1.4e+18, "conduction_bottom_at": "zone-boundary point k = (0, 1, 0)", "distance_to_the_next_conduction_band_eV": 0.61, "hole_mass_mₑ": 0.14, "hole_masses_by_direction_mₑ": {"at 18° from a": 0.11, "at 18° from the normal to the ab plane": 0.13, "along b": 0.25}, "hole_density_of_states_mass_mₑ": 0.15, "effective_density_of_valence_states_at_300_K_per_cm3": 1.5e+18, "valence_top_at": "zone-boundary point k = (0, 1, 0)", "distance_to_the_next_valence_band_eV": 0.49}, "structure": {"cell": {"a": 7.409, "b": 12.823, "c": 7.404, "beta": 109.45}, "sites": [["Sr", "2a", 0, 0, 0], ["Sn", "2d", 0, 0.5, 0.5], ["Sn", "4g", 0, 0.3336, 0], ["Sn", "4h", 0, 0.1654, 0.5], ["Se", "4i", 0.2559, 0, 0.7498], ["Se", "8j", 0.2463, 0.3305, 0.7471]], "relaxed_in": "r²SCAN+rVV10", "starting_structure": "a calculated one from the Alexandria database"}, "ground_state": {"method": "r²SCAN+rVV10", "program": "dft", "energy_above_hull_meV_per_atom": 57, "magnetic_order": "none"}, "notes_on_the_results": {"notes": ["The remaining notes are on the crystal's structure and ground state.", "In r²SCAN+rVV10, a gap as narrow as this crystal's is often half the real one, or less."]}, "run_times": {"this_property": ["r²SCAN+rVV10 single point with band energies, 6 runs (12 atoms, 80 k-points): from 14 s (bands at 55 k-points) to 41 s (bands at 262 k-points) on 16 vCPUs (AMD EPYC), summing to 3.1 min.", "BoltzTraP2, band interpolation and Boltzmann transport (12 atoms, 3 bands, 668 irreducible k-points): 27 s on 4 vCPUs (AMD EPYC).", "Together these used 51 vCPU-minutes."]}}